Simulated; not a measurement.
{"formula": "Sc2MnPd", "space_group": "P4/mmm", "property": "magnetocrystalline anisotropy and orbital moments", "method": {"name": "r²SCAN with spin–orbit coupling, in the projected form, by second variation, summed by tetrahedra", "program": "dft", "known_error": "On 20 ferromagnetic metals in our tests, given their measured structures and orders, it had the measured easy direction for 16 and the anisotropy constant within a factor of two for 10, but another order can reverse its sign. r²SCAN has no unique form for spins that can tilt. On 60 random magnets with small cells, in the DFT code but with smearing, older PAW data and coarser k-meshes, the spin–orbit part in its multicollinear form, which we trust less, differed from the projected form's by a median of 21%, and had the other sign for 6. In the projected form, second variation came within 10% of self-consistent runs for 56 of the 58 of those that had both."}, "notes": ["The anisotropy is for 0 K, and includes the dipolar energy. We haven't tested the orbital moments against measurements.", "The remaining notes are on the crystal's structure and ground state.", "r²SCAN can give a metal moments that are too large, or that the real one lacks, and can choose the wrong order."], "values": {"anisotropy_constant_MJ_per_m3": -0.22, "anisotropy_energy_meV_per_magnetic_atom": -0.1, "easy_plane_at_right_angles_to": "c", "direction_is_clear_of_the_k_point_error": true, "field_that_turns_it_out_of_the_plane_T": 1.0, "spin_magnetisation_T": 0.53, "orbital_moments_μB": {"spins along c": {"Mn": 0.014, "Pd": 0.0}, "spins along a": {"Mn": 0.012, "Pd": 0.008}}}, "structure": {"cell": {"a": 3.371, "c": 6.494}, "sites": [["Sc", "2g", 0, 0, 0.2539], ["Mn", "1c", 0.5, 0.5, 0], ["Pd", "1d", 0.5, 0.5, 0.5]], "relaxed_in": "r²SCAN", "starting_structure": "a calculated one from the Alexandria database"}, "ground_state": {"method": "r²SCAN", "program": "dft", "energy_above_hull_meV_per_atom": 50, "magnetic_order": "ferromagnetic"}, "notes_on_the_results": {"notes": ["Spin–orbit coupling is added to the collinear state by second variation. In r²SCAN the spin moments within atomic spheres are Sc −0.18, Mn 3.87, Pd 0.04 μB.", "The spins lie in the plane at right angles to c. Along c they cost 0.101 meV per magnetic atom more, so K = −0.220 MJ/m³, to within about 0.021 from the k-points and how they are summed.", "In meV per magnetic atom, the energy along a less that along c is made of −0.041 from spin–orbit coupling in second variation with smearing, +0.001 from removing the smearing and −0.061 from the dipolar fields between the atoms (without a sample's shape). Half the change in each element's spin–orbit energy is Sc −0.006, Mn +0.030, Pd −0.062. That splits what two elements cause together equally between them, and would add up to the first part if second order were exact.", "Orbital moments are means over a site's atoms, projected on orthogonalised (Löwdin) atomic orbitals, in second variation, and positive where parallel to the atom's spin.", "As a magnet it has no easy axis, and so no magnetic hardness.", "The dipolar part is summed over the spin density of the run without spin–orbit coupling. It leaves out each atom's field on itself, taking an atom to be all the points that lie nearest to it. With touching spheres as the atoms, it would be −0.059 meV per magnetic atom, in place of −0.061.", "In its projected form, r²SCAN sees the spin density only along the direction that is being tested, so a tilt of the spins away from that direction has no exchange field.", "The finest k-mesh has 3,888 points. The directions' energies are summed on it by tetrahedra, which have no smearing but converge more slowly with the k-mesh. The density, the spin and orbital moments and the elements' shares have a Gaussian smearing of 0.1 eV. The PAW data and the cutoff, of 528 eV, are the defaults of the DFT code."]}, "run_times": {"this_property": ["r²SCAN single point (4 atoms, 486 k-points, spin-polarised): 18 s on 4 vCPUs (Intel Xeon).", "NumPy and SciPy, dipolar sum over the spin density: 2 s on 4 vCPUs (Intel Xeon).", "r²SCAN single point with force-theorem magnetic anisotropy, continued from the converged state (4 atoms, 486 k-points, 3,888-point k-mesh for the non-self-consistent bands, spin-polarised): 2.0 min on 4 vCPUs (Intel Xeon).", "Together these used 9.4 vCPU-minutes."]}}